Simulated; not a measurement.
{"formula": "CsMoP2O7", "space_group": "P2_1/c", "property": "Bader charges", "method": {"name": "r²SCAN+U (U = 2.7 eV on Mo), with Bader's analysis of the density", "program": "our DFT code", "known_error": "In our tests on over 100 crystals, our DFT code's and VASP's mean charges of an element differed by 0.01 e in the median, and by about 0.3 e at most, in perchlorates, where our DFT code's match a calculation with all the electrons."}, "notes": ["Sites are numbered by element in the order of the structure's list, and are given only where an element's atoms differ by 0.05 e or more.", "A Bader charge is not an oxidation state: in a salt it's usually smaller, and in an alloy it also counts how the atoms share the space.", "Our own script averages the atoms' charges, and gives any maximum of the density on a bond between two like atoms of a non-metal or metalloid to those atoms.", "The remaining notes are on the crystal's structure and ground state.", "The gap in r²SCAN+U may be too narrow, but a U on Mo or W can also open a gap in a crystal that is really a metal.", "r²SCAN+U can choose the wrong magnetic order, or give one to a crystal that really has none."], "values": {"mean_charges_e": {"Cs": 0.91, "Mo": 2.15, "P": 3.88, "O": -1.55}, "charges_of_unlike_sites_e": {"O1": -1.53, "O2": -1.53, "O3": -1.53, "O4": -1.61, "O5": -1.55, "O6": -1.54, "O7": -1.52}, "mean_basin_volumes_Å3": {"Cs": 34.4, "Mo": 12.8, "P": 2.8, "O": 15.8}}, "structure": {"cell": {"a": 7.749, "b": 10.435, "c": 8.549, "beta": 104.76}, "sites": [["Cs", "4e", 0.1955, 0.1923, 0.0483], ["Mo", "4e", 0.2378, 0.6008, 0.2581], ["P", "4e", 0.1293, 0.5977, 0.8284], ["P", "4e", 0.4284, 0.6306, 0.6864], ["O", "4e", 0.0035, 0.0036, 0.7723], ["O", "4e", 0.0853, 0.7324, 0.7598], ["O", "4e", 0.144, 0.5895, 0.0062], ["O", "4e", 0.3217, 0.5594, 0.8022], ["O", "4e", 0.3229, 0.6028, 0.5155], ["O", "4e", 0.3858, 0.0734, 0.767], ["O", "4e", 0.4414, 0.7276, 0.2311]], "relaxed_in": "r²SCAN+U (U = 2.7 eV on Mo)", "starting_structure": "a calculated one from the Materials Project"}, "ground_state": {"method": "r²SCAN+U", "program": "our DFT code", "energy_above_hull_meV_per_atom": 0, "magnetic_order": "antiferromagnetic"}, "notes_on_the_results": {"notes": ["The basins leave out 2% of the cell, where the density is under 0.001 electrons per bohr³.", "The remaining notes are on the crystal's structure and ground state.", "One compound that might be among its lowest competing phases, Cs₃Mo₅O₄(P₂O₇)₃ (from the Materials Project, space group P31c, with 78 atoms in its primitive cell), went uncalculated, so the energy above the hull may be too low."]}, "run_times": {"this_property": ["Our DFT code, r²SCAN+U single point with Bader charges (44 atoms, 72 k-points, spin-polarised): 2.5 min on 16 vCPUs (AMD EPYC)."]}}